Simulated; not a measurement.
{"formula": "Mn2Co2NiIrAl2", "space_group": "P-4m2", "property": "magnetic ground state among collinear orders", "method": {"name": "r²SCAN", "program": "dft", "known_error": "On metals of V to Ni other than oxides and halides in our tests, it told rightly whether a magnet has a net moment or is an antiferromagnet in 82 of 96, made strong magnets' net moments 14% too large on average, and gave moments to 13 of 22 that have no magnetic order. Its competing phases and elements may have used any of our builds. Put on one zero, their energies agreed within 0.13 meV per atom in nine of ten, but about one magnetic run in fifty ended in another state."}, "notes": ["The moments are spins alone, and a site's is that within a sphere whose radius is about 0.4 of its atom's shortest bond.", "A label such as Co1 counts that element's sites, in the structure's order.", "The values with spin–orbit coupling rest on a further run, with no atom moved and the spins started along c. All the others leave it out.", "The polarisation is averaged over about 0.1 eV.", "Moments that are too large can reverse the polarisation's sign, as they do in iron.", "r²SCAN puts the magnetic metals Cr, Fe and Co too low in energy beside many of their compounds, so one that has been made can seem unstable, most of all where that element is among its competing phases.", "In our tests r²SCAN made most magnetic metals' net moments too large, a few by over half. A weak moment can be several times too large, and even a large one may not be real."], "caution": "Some of these results are doubtful; see the notes after them.", "structure": {"cell": {"a": 4.111, "c": 5.798}, "sites": [["Mn", "2g", 0, 0.5, 0.2415], ["Co", "1a", 0, 0, 0], ["Co", "1c", 0.5, 0.5, 0.5], ["Ni", "1b", 0.5, 0.5, 0], ["Ir", "1d", 0, 0, 0.5], ["Al", "2g", 0, 0.5, 0.7551]], "relaxed_in": "r²SCAN", "starting_structure": "a calculated one from the Open Quantum Materials Database"}, "values": {"magnetic_order": "ferromagnetic", "kind_of_order_is_decided_in_this_method": true, "net_moment_μB_per_formula_unit": 9.1, "magnetisation_T": 1.08, "site_moments_μB": {"Mn": 3.29, "Co1": 1.24, "Co2": 1.22, "Ni": 0.61, "Ir": 0.08, "Al": -0.08}, "spin_polarisation_at_fermi_level_percent": 63, "with_spin_orbit": {"sizes_of_spin_moments_μB": {"Mn": 3.29, "Co": 1.24, "Ni": 0.62}, "net_spin_moment_μB_per_formula_unit": 9.1}, "without_it_on_the_same_k_points": {"sizes_of_spin_moments_μB": {"Mn": 3.29, "Co": 1.23, "Ni": 0.61}, "net_spin_moment_μB_per_formula_unit": 9.08}, "list_of_orders": [{"order": "parallel spins", "energy_meV_per_magnetic_atom": 0}, {"order": "spins opposed in none of the Co1–Mn pairs at 2.49 Å, half of the Co2–Mn pairs at 2.54 Å and all of the Mn–Mn pairs at 5.80 Å", "energy_meV_per_magnetic_atom": 54}, {"order": "spins opposed in half of the Co1–Mn pairs at 2.49 Å, none of the Co2–Mn pairs at 2.54 Å and all of the Mn–Mn pairs at 5.80 Å", "energy_meV_per_magnetic_atom": 106}]}, "ground_state": {"method": "r²SCAN", "program": "dft", "energy_above_hull_meV_per_atom": 17}, "notes_on_the_results": {"notes": ["By their coarse meshes of k-points, the list's energies can be several meV off.", "This is the lowest state found from 12 collinear starts. The list's distances and energies, per Mn or Co or Ni atom, are from rougher runs with fewer k-points, on the structure relaxed from parallel spins. With the two compared states relaxed and with the full k-points, the best other state lies 52 meV per Mn or Co or Ni atom higher. The list leaves out further states, from +158 up.", "It isn't a half-metal: the minority spin has a gap of 0.49 eV, but the Fermi level lies 0.22 eV below it."]}}